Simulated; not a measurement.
{"formula": "SnWO4", "space_group": "Cmmm", "property": "effective masses", "method": {"name": "r²SCAN without spin–orbit coupling or phonons, as the bare bands' conductivity masses, averaged over each edge's carriers at 300 K", "program": "The DFT code and BoltzTraP2 26.3.1", "known_error": "Our tests don't cover masses that fail their checks, or that are from a gap under 0.1 eV."}, "notes": ["Carrier masses, by BoltzTraP2 on the DFT code's bands in r²SCAN without spin–orbit coupling, whose gap is 0.09 eV. They are averaged over the carriers in all of a band edge's valleys at 300 K, with one relaxation time. The figures in these notes are only a guide, and aren't given as values.", "The remaining notes are on the crystal's structure and ground state.", "The ground state's two gaps alone don't show whether spin–orbit coupling has inverted the bands.", "r²SCAN can choose the wrong magnetic order, or give one to a crystal that really has none."], "caution": "Some of these results are doubtful; see the notes after them.", "structure": {"cell": {"a": 7.02, "b": 6.753, "c": 5.949}, "sites": [["Sn", "2a", 0, 0, 0], ["Sn", "2d", 0, 0, 0.5], ["W", "4l", 0, 0.5, 0.2796], ["O", "4g", 0.3085, 0, 0], ["O", "4h", 0.2834, 0, 0.5], ["O", "8n", 0, 0.2068, 0.253]], "relaxed_in": "r²SCAN", "starting_structure": "a calculated one from the Alexandria database"}, "values": {"electron_mass_mₑ": null, "hole_mass_mₑ": null}, "ground_state": {"method": "r²SCAN", "program": "dft", "energy_above_hull_meV_per_atom": 181, "magnetic_order": "antiferromagnetic"}, "notes_on_the_results": {"notes": ["Electrons: 1.28 mₑ along c, 4.71 along a and 7.42 along b, with a harmonic mean of 2.65. Their density-of-states mass, with all bands and valleys, is 3.35 mₑ. At the edge's own wavevector, the next band of its spin lies 0.29 eV higher. Among the states within 0.1 eV of the edge, that vertical distance falls to about 0.28 eV.", "Holes: 0.72 mₑ along b, 3.02 along a and 3.98 along c, with a harmonic mean of 1.53. Their density-of-states mass, with all bands and valleys, is 2.04 mₑ. At the edge's own wavevector, the next band of its spin lies 0.74 eV lower. Among the states within 0.1 eV of the edge, that vertical distance falls to about 0.49 eV.", "The magnetic cell is twice as large as the crystal's primitive cell. That folds the bands, so the next band can be the same one, brought from another wavevector.", "With a gap under 0.1 eV the masses are unsure, since a slight error in the levels could close it, or change a light mass greatly.", "The remaining notes are on the crystal's structure and ground state.", "The crystal's relaxation began in space group Cmmm with 6 atoms in the primitive cell, and didn't keep that symmetry.", "Another structure of this formula, a measured one (COD 9007595) in space group Pnna, lies 179 meV per atom below the crystal.", "Against the structure on which the magnetic orders were first compared, the lowest one's relaxation strains the crystal by up to 3.0% and shifts atoms by up to 0.18 Å.", "In r²SCAN, a gap as narrow as this crystal's is often half the real one, or less."]}, "run_times": {"this_property": ["r²SCAN single point with band energies, 5 runs (24 atoms, 300 k-points, spin-polarised): from 25 s (bands at 38 k-points) to 71 s (bands at 320 k-points) on 16 vCPUs (AMD EPYC), summing to 4.1 min.", "BoltzTraP2, band interpolation and Boltzmann transport (24 atoms, 10 bands, 479 irreducible k-points): 6 s on 4 vCPUs (AMD EPYC).", "Together these used 66 vCPU-minutes."]}}